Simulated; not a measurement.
{"formula": "MgCr2Te4", "space_group": "Fd-3m", "property": "dielectric response", "method": {"name": "r²SCAN+rVV10 finite displacements for the vibrations and the Born charges, by forces and Berry phases, and HSE06 perturbation theory for the electronic permittivity, at 0 K, in its magnetic order", "program": "dft", "known_error": "In our tests of this method on magnetic insulators in which HSE06 gave a value, most of them with a U, the electronic permittivity was typically 5% from the measured one (12 crystals, whose mean errors reached 10%), and the static one typically 7% (15, many measured at room temperature, whose mean errors reached 21%)."}, "notes": ["The indices and the reflectance, at normal incidence, hold well below the gap and above the vibrations, and the polarisability is by Clausius and Mossotti's relation.", "Tensors have x along a and y in the plane of a and b, and a Born tensor is that of the atom at its site's listed position, with a row for each direction of the field.", "The listed frequencies are harmonic, at Γ and transverse, with each degenerate set given once. Stability away from Γ wasn't calculated.", "The remaining notes are on the crystal's structure and ground state.", "Without a U, the gap in r²SCAN+rVV10 of a compound with moments on an open d shell can be several times too narrow.", "With spin–orbit coupling a gap in r²SCAN+rVV10 is usually too narrow, so it needn't be nearer the real one than the gap without.", "r²SCAN+rVV10 can choose the wrong magnetic order, or give one to a crystal that really has none."], "caution": "Some of these results are doubtful; see the notes after them.", "values": {"static_permittivity": 11.8, "electronic_permittivity": 10.2, "ionic_permittivity": 1.6, "refractive_index": 3.19, "principal_refractive_indices": [3.187, 3.187, 3.187], "birefringence": 0.0, "reflectance_below_the_gap": 0.273, "electronic_polarisability_Å3_per_formula_unit": 34.8, "static_permittivity_tensor": [[11.8, 0, 0], [0, 11.8, 0], [0, 0, 11.8]], "electronic_permittivity_tensor": [[10.2, 0, 0], [0, 10.2, 0], [0, 0, 10.2]], "born_charges_e": [{"site": "Mg", "mean": 2.02}, {"site": "Cr", "mean": 1.5, "tensor": [[1.5, 0.72, 0.72], [0.72, 1.5, 0.72], [0.72, 0.72, 1.5]]}, {"site": "Te", "mean": -1.25, "tensor": [[-1.25, 0.04, 0.04], [0.04, -1.25, 0.04], [0.04, 0.04, -1.25]]}], "infrared_active_frequencies_cm-1": [79, 224, 245, 253], "permittivity_that_each_adds": [0.2, 0.31, 0.0, 1.1], "other_optical_frequencies_cm-1": [64, 94, 98, 106, 106, 125, 147, 164, 212, 215, 254, 263], "highest_polar_longitudinal_frequency_cm-1": 268}, "structure": {"origin_choice": 2, "cell": {"a": 11.572}, "sites": [["Mg", "8a", 0.125, 0.125, 0.125], ["Cr", "16d", 0.5, 0.5, 0.5], ["Te", "32e", 0.2626, 0.2626, 0.2626]], "relaxed_in": "r²SCAN+rVV10", "starting_structure": "a calculated one, made by putting other elements into a structure from the Materials Project or the Crystallography Open Database and relaxing it with the learned potential PET-OMat"}, "ground_state": {"method": "r²SCAN+rVV10", "program": "dft", "energy_above_hull_meV_per_atom": 16, "magnetic_order": "ferromagnetic"}, "notes_on_the_results": {"notes": ["Perturbation theory here doesn't take r²SCAN with spin, so the electronic permittivity is HSE06's, on the same structure. The DFT code puts the error of ε∞ from its k-points at 0.13, or 1.3% of its mean, which is within the 5% that we allow.", "Of the 1.60 that the ions add to the mean permittivity, 1.10 comes from the vibration at 253 cm⁻¹ (kinetic energy 77% Mg, 12% Te and 11% Cr), 0.31 from that at 224 cm⁻¹ (76% Cr and 15% Te) and 0.20 from that at 79 cm⁻¹ (80% Te and 11% Cr). The polar vibrations' mean frequency, weighted by what each adds and taken over inverse squares, is 171 cm⁻¹.", "The lowest optical vibration's kinetic energy is 83% Te and 17% Cr, and the highest one's 85% Mg and 15% Te.", "Spin–orbit coupling more than halves the gap in r²SCAN+rVV10, so these values, which leave it out, may be far off.", "Where the gap without exact exchange is narrow or closed, as it is here, HSE06's electronic permittivity can be far off.", "The structure's symmetry forbids piezoelectricity.", "A comparison in PBEsol, with a U of 2.8 eV on Cr, without dispersion forces, on the crystal relaxed again, gave no result. In PBEsol+U the crystal has no gap, so it screens a steady field completely. That relaxation, and any run in PBEsol with phonons or Berry phases, count in this record's times, but not in its values."]}, "run_times": {"this_property": ["r²SCAN+rVV10 finite-difference Γ-point phonons with their ground state (14 atoms, 4×4×4 k-mesh, spin-polarised): 64 s on 16 vCPUs (AMD EPYC).", "r²SCAN+rVV10 single point with Berry-phase polarisation (14 atoms, 5×5×5 k-mesh, spin-polarised): 41 s on 4 vCPUs (Intel Xeon).", "r²SCAN+rVV10 single point with Berry-phase polarisation, 4 runs (14 atoms, 5×5×5 k-mesh, spin-polarised): 46 to 74 s each on 16 vCPUs (Intel Xeon), summing to 3.9 min.", "HSE06 single point (14 atoms, 3×3×3 k-mesh, spin-polarised): 33 s on 16 vCPUs (Intel Xeon).", "HSE06 DFPT permittivity and Born charges with their ground state (14 atoms, 3×3×3 k-mesh, 6×6×6 k-mesh for the field's response in a reduced basis, 2×2×2 k-mesh for the exact exchange in that response, spin-polarised): 38 min on 32 vCPUs (Intel Xeon).", "PBEsol+U single point, 13 runs (14 atoms, spin-polarised): from 6 s (16 k-points, light settings) to 21 s (6×6×6 k-mesh) on 4 vCPUs (AMD EPYC), summing to 2.8 min.", "PBEsol+U search for the lowest filling of the orbitals, 2 runs (14 atoms, 2×2×2 k-mesh, spin-polarised, light settings): 10 to 68 s each on 4 vCPUs (AMD EPYC).", "PBEsol+U relaxation (14 atoms, 5×5×5 k-mesh, spin-polarised, 5 steps): 11 s on 16 vCPUs (AMD EPYC).", "PBEsol+U single point with band energies, 2 runs (14 atoms, 6×6×6 k-mesh, spin-polarised): 15 s (bands at 29 k-points) and 29 s (bands at 84 k-points) on 16 vCPUs (AMD EPYC).", "PBEsol+U single point with band energies, 2 runs (14 atoms, 6×6×6 k-mesh, spin-polarised): 33 s (bands at 9 k-points) and 35 s (bands at 7 k-points) on 4 vCPUs (AMD EPYC).", "Together these used 22 vCPU-hours."]}}